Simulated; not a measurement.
{"formula": "MgAuIn", "space_group": "F-43m", "property": "Bader charges", "method": {"name": "r²SCAN, with Bader's analysis of the density", "program": "our DFT code", "known_error": "In our tests on over 100 crystals, our DFT code's and VASP's mean charges of an element differed by 0.01 e in the median, and by about 0.3 e at most, in perchlorates, where our DFT code's match a calculation with all the electrons."}, "notes": ["A Bader charge is not an oxidation state: in a salt it's usually smaller, and in an alloy it also counts how the atoms share the space.", "Our own script averages the atoms' charges, and gives any maximum of the density on a bond between two like atoms of a non-metal or metalloid to those atoms.", "Electrons between the atoms, as in an electride, count as an atom's unless the density has a maximum there.", "The values leave out spin–orbit coupling."], "structure": {"cell": {"a": 6.452}, "sites": [["Mg", "4a", 0, 0, 0], ["Au", "4c", 0.25, 0.25, 0.25], ["In", "4b", 0.5, 0.5, 0.5]], "relaxed_in": "r²SCAN", "starting_structure": "a calculated one, made by putting other elements into a structure from the Materials Project or the Crystallography Open Database and relaxing it with the learned potential PET-OMat"}, "values": {"mean_charges_e": {"Mg": 1.57, "Au": -1.85, "In": 0.28}, "mean_basin_volumes_Å3": {"Mg": 7.0, "Au": 35.0, "In": 25.2}}, "ground_state": {"method": "r²SCAN", "program": "our DFT code", "energy_above_hull_meV_per_atom": 0, "magnetic_order": "none"}, "run_times": {"this_property": ["Our DFT code, r²SCAN single point with Bader charges (3 atoms, 15×15×15 k-mesh): 8 s on 4 vCPUs (AMD EPYC)."]}}